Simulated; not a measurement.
{"material": "Ag(111) on ZrO₂(110) (polar orthorhombic hafnia structure)", "family": "metal films on oxides and halides", "design": {"metal": "Ag(111)", "substrate": "o-ZrO2(110)"}, "interface": "Ag(111) on ZrO₂(110) (polar orthorhombic hafnia structure)", "metal_structure": "fcc", "model": "A clean film on a clean face, at 0 K. It is strained to a common cell with at least six of its atoms to a layer, and never to a smaller one or a multiple of that, even where the two lattices match, so it usually meets the face at many different sites. The work of adhesion is the work to part them, or twice the metal's surface energy if that is less. The contact angle follows from it by the Young–Dupré equation.", "method": "r²SCAN+rVV10 with PAW at 450 eV, in the DFT code. The learned potential PET-MAD searched for the face's reconstruction and the film's placing, and DFT relaxed the lowest that it found, with the ceramic's lower half held and the film's outer layers rigid. There is no dipole correction. Each material's crystal and surface energy, and an insulator's band edges, were calculated once beforehand, and aren't among this design's timed runs.", "check_against_measurements": {"summary": "The work of adhesion was compared with published wetting, mostly read at second hand (Harding 1970, Ogino 1973, Li 1992, Gladkikh 2015, and others). Nearly all is of liquid drops, whose works were divided by 0.78, the median ratio of the liquids' measured tensions to the calculated surface energies. On 46 pairs, changes were 0.73 J/m² off, against 0.84 for predicting none, but changes of substrate alone were no better than predicting none, and Fe, Co and Ni on silica came out about 1 J/m² too low. So the least change is supported only for a change of metal. A single contact angle, fitted to all pairs, does better, at 0.60. Pairs that reacted in the laboratory were left out, though some are allowed here, such as Ti on MgO. The angle was not scored, and the height and the barrier are unchecked. Three pairs that were found later, on Y₂O₃ and BaTiO₃, were missed by 0.4 to 0.6 J/m², and leave those figures nearly as they are. Only 16 of the listed crystals were compared, so the rest are unchecked, as are films of Sb, Bi and compounds.", "properties": {"work of adhesion": {"bar": "missed, with an error in a change of 0.73 J/m² where at most 0.45 was allowed, and 73% of signs right where 80% were needed", "least_change_taken_as_resolved": "0.8 J/m²"}}, "failed": {"a work of adhesion's change between two substrates": "an error in a change of 0.68 J/m², against a bar of 0.45 and 0.60 for predicting no change"}}, "work_of_adhesion_J_per_m2": 0.98, "work_to_part_J_per_m2": 0.98, "work_to_part_before_sides_relax_J_per_m2": 1.07, "work_to_part_by_PET_MAD_J_per_m2": 0.62, "given_back_as_sides_relax_J_per_m2": {"film": 0.02, "ceramic": 0.07}, "contact_angle_degrees": 102, "metal_surface_energy_J_per_m2": 1.24, "ceramic_surface_energy_mean_of_both_faces_J_per_m2": 1.87, "first_layer_above_highest_ceramic_atom_angstrom": 2.33, "first_layer_to_nearest_ceramic_atom": {"Ag–O": {"least_angstrom": 2.36, "mean_angstrom": 2.77, "film_atoms": 10, "film_atoms_near_the_least": 6, "near_means_within_angstrom": 0.35}, "Ag–Zr": {"least_angstrom": 3.04, "mean_angstrom": 3.22, "film_atoms": 10, "film_atoms_near_the_least": 8, "near_means_within_angstrom": 0.35}}, "in_the_top_angstrom_of_a_cell_of_the_bare_face": "4 O and 2 Zr", "area_angstrom2": 74.3, "film_principal_strains": [0.0186, 0.0143], "angle_as_laid_between_film_shortest_in_plane_bond_and_face_shortest_repeat_degrees": 29.9, "k_mesh": [5, 2, 1], "electron_barrier_with_HSE06_edges_eV": 2.32, "ceramic_HSE06_gap_on_its_mesh_eV": 5.52, "barrier_range_over_the_middle_atoms_eV": 0.24, "barrier_definition": "The bulk's HSE06 conduction edge, lined up on the electrostatic potential at the slab's middle atoms, less the slab's r²SCAN+rVV10 Fermi level. The range is the span of those atoms' line-ups. That span is between single sites of a thin, relaxed slab, and isn't the mean's error. In 173 test designs the innermost atoms alone moved the mean by at most about 0.25 eV.", "bulk_HSE06_and_r2SCAN_edges_seconds_on_16_CPUs": 137, "crystals": ["ZrO₂ is indexed in Pca21, with a = 5.271 Å, b = 5.061 Å, c = 5.084 Å, as DFT relaxed it. It started from the Materials Project's entry mp-556605, which PET-MAD relaxed first."], "structure_relaxed_by_PET_MAD": {"cell_angstrom": [[0.0, 5.084, 0.0], [-14.615, 0.0, 0.0], [0.0, 0.0, 29.899]], "elements": ["O", "O", "O", "O", "O", "O", "Zr", "Zr", "Zr", "Zr", "O", "O", "O", "O", "Zr", "Zr", "Zr", "Zr", "O", "O", "O", "O", "O", "O", "O", "O", "O", "O", "O", "O", "Zr", "Zr", "Zr", "Zr", "O", "O", "O", "O", "Zr", "Zr", "Zr", "Zr", "O", "O", "O", "O", "O", "O", "O", "O", "O", "O", "O", "O", "Zr", "Zr", "Zr", "Zr", "O", "O", "O", "O", "Zr", "Zr", "Zr", "Zr", "O", "O", "O", "O", "O", "O", "Ag", "Ag", "Ag", "Ag", "Ag", "Ag", "Ag", "Ag", "Ag", "Ag", "Ag", "Ag", "Ag", "Ag", "Ag", "Ag", "Ag", "Ag", "Ag", "Ag", "Ag", "Ag", "Ag", "Ag", "Ag", "Ag", "Ag", "Ag", "Ag", "Ag", "Ag", "Ag", "Ag", "Ag", "Ag", "Ag", "Ag", "Ag", "Ag", "Ag"], "positions_angstrom": [[-2.486, 1.207, 5.5], [-9.794, 1.207, 5.5], [-6.895, 3.432, 5.522], [-14.202, 3.432, 5.522], [-2.376, 3.839, 5.686], [-9.684, 3.839, 5.686], [-4.077, 0.016, 5.941], [-11.385, 0.016, 5.941], [-0.707, 5.009, 5.969], [-8.015, 5.009, 5.969], [-5.995, 0.846, 6.035], [-13.302, 0.846, 6.035], [-4.48, 3.279, 6.818], [-11.787, 3.279, 6.818], [-2.503, 2.534, 7.251], [-9.81, 2.534, 7.251], [-6.332, 2.565, 7.267], [-13.64, 2.565, 7.267], [-0.806, 1.271, 7.598], [-8.114, 1.271, 7.598], [-3.681, 0.742, 7.717], [-10.989, 0.742, 7.717], [-0.748, 3.832, 7.718], [-8.056, 3.832, 7.718], [-5.965, 1.264, 9.092], [-13.272, 1.264, 9.092], [-3.103, 3.255, 9.13], [-10.411, 3.255, 9.13], [-5.863, 3.813, 9.201], [-13.171, 3.813, 9.201], [-0.378, 0.022, 9.422], [-7.686, 0.022, 9.422], [-4.197, 5.067, 9.591], [-11.505, 5.067, 9.591], [-2.206, 0.711, 10.001], [-9.514, 0.711, 10.001], [-0.688, 3.259, 10.483], [-7.995, 3.259, 10.488], [-6.019, 2.532, 10.882], [-13.331, 2.532, 10.878], [-2.524, 2.558, 11.027], [-9.83, 2.555, 11.032], [-4.357, 1.261, 11.276], [-11.665, 1.264, 11.267], [-7.108, 0.715, 11.346], [-14.419, 0.721, 11.339], [-4.252, 3.802, 11.375], [-11.555, 3.801, 11.373], [-2.174, 1.283, 12.744], [-9.495, 1.282, 12.757], [-6.537, 3.264, 12.78], [-13.858, 3.284, 12.775], [-2.101, 3.81, 12.847], [-9.395, 3.81, 12.865], [-3.877, 0.006, 13.152], [-11.197, 0.013, 13.136], [-0.402, 5.065, 13.18], [-7.701, 5.053, 13.182], [-5.71, 0.699, 13.703], [-13.023, 0.723, 13.67], [-4.203, 3.317, 14.372], [-11.521, 3.34, 14.327], [-2.207, 2.479, 14.501], [-9.53, 2.484, 14.519], [-6.124, 2.509, 14.603], [-13.429, 2.527, 14.586], [-0.518, 1.279, 14.761], [-7.864, 1.272, 14.758], [-3.228, 0.776, 14.971], [-10.617, 0.823, 14.974], [-0.496, 3.74, 14.963], [-7.757, 3.736, 14.979], [-15.745, 8.69, 17.341], [-14.294, 6.14, 17.366], [-18.74, 8.678, 17.293], [-17.288, 6.11, 17.319], [-21.638, 8.735, 17.37], [-20.178, 6.183, 17.412], [-24.563, 8.696, 17.466], [-23.061, 6.171, 17.361], [-27.433, 8.665, 17.431], [-26.006, 6.143, 17.206], [-15.79, 5.308, 19.67], [-14.336, 7.856, 19.72], [-18.687, 5.299, 19.702], [-17.236, 7.845, 19.628], [-21.633, 5.308, 19.718], [-20.157, 7.875, 19.703], [-24.554, 5.336, 19.694], [-23.071, 7.851, 19.721], [-27.452, 5.326, 19.677], [-26.009, 7.824, 19.733], [-15.779, 7.001, 22.046], [-14.317, 4.459, 22.046], [-18.702, 7.001, 22.046], [-17.24, 4.459, 22.046], [-21.625, 7.001, 22.046], [-20.163, 4.459, 22.046], [-24.548, 7.001, 22.046], [-23.086, 4.459, 22.046], [-27.471, 7.001, 22.046], [-26.01, 4.459, 22.046], [-15.779, 8.696, 24.399], [-14.317, 6.153, 24.399], [-18.702, 8.696, 24.399], [-17.24, 6.153, 24.399], [-21.625, 8.696, 24.399], [-20.163, 6.153, 24.399], [-24.548, 8.696, 24.399], [-23.086, 6.153, 24.399], [-27.471, 8.696, 24.399], [-26.01, 6.153, 24.399]]}, "structure_relaxed_by_DFT": {"cell_angstrom": [[0.0, 5.084, 0.0], [-14.615, 0.0, 0.0], [0.0, 0.0, 29.899]], "elements": ["O", "O", "O", "O", "O", "O", "Zr", "Zr", "Zr", "Zr", "O", "O", "O", "O", "Zr", "Zr", "Zr", "Zr", "O", "O", "O", "O", "O", "O", "O", "O", "O", "O", "O", "O", "Zr", "Zr", "Zr", "Zr", "O", "O", "O", "O", "Zr", "Zr", "Zr", "Zr", "O", "O", "O", "O", "O", "O", "O", "O", "O", "O", "O", "O", "Zr", "Zr", "Zr", "Zr", "O", "O", "O", "O", "Zr", "Zr", "Zr", "Zr", "O", "O", "O", "O", "O", "O", "Ag", "Ag", "Ag", "Ag", "Ag", "Ag", "Ag", "Ag", "Ag", "Ag", "Ag", "Ag", "Ag", "Ag", "Ag", "Ag", "Ag", "Ag", "Ag", "Ag", "Ag", "Ag", "Ag", "Ag", "Ag", "Ag", "Ag", "Ag", "Ag", "Ag", "Ag", "Ag", "Ag", "Ag", "Ag", "Ag", "Ag", "Ag", "Ag", "Ag"], "positions_angstrom": [[-2.486, 1.207, 5.5], [-9.794, 1.207, 5.5], [-6.895, 3.432, 5.522], [-14.202, 3.432, 5.522], [-2.376, 3.839, 5.686], [-9.684, 3.839, 5.686], [-4.077, 0.016, 5.941], [-11.385, 0.016, 5.941], [-0.707, 5.009, 5.969], [-8.015, 5.009, 5.969], [-5.995, 0.846, 6.035], [-13.302, 0.846, 6.035], [-4.48, 3.279, 6.818], [-11.787, 3.279, 6.818], [-2.503, 2.534, 7.251], [-9.81, 2.534, 7.251], [-6.332, 2.565, 7.267], [-13.64, 2.565, 7.267], [-0.806, 1.271, 7.598], [-8.114, 1.271, 7.598], [-3.681, 0.742, 7.717], [-10.989, 0.742, 7.717], [-0.748, 3.832, 7.718], [-8.056, 3.832, 7.718], [-5.965, 1.264, 9.092], [-13.272, 1.264, 9.092], [-3.103, 3.255, 9.13], [-10.411, 3.255, 9.13], [-5.863, 3.813, 9.201], [-13.171, 3.813, 9.201], [-0.378, 0.022, 9.422], [-7.686, 0.022, 9.422], [-4.197, 5.067, 9.591], [-11.505, 5.067, 9.591], [-2.206, 0.711, 10.001], [-9.514, 0.711, 10.001], [-0.69, 3.254, 10.467], [-7.997, 3.254, 10.471], [-6.023, 2.533, 10.885], [-13.333, 2.533, 10.884], [-2.522, 2.56, 11.036], [-9.828, 2.556, 11.04], [-4.358, 1.267, 11.267], [-11.667, 1.267, 11.26], [-7.106, 0.714, 11.336], [-14.418, 0.718, 11.33], [-4.244, 3.806, 11.367], [-11.549, 3.804, 11.362], [-2.17, 1.285, 12.736], [-9.483, 1.277, 12.742], [-6.52, 3.278, 12.764], [-13.842, 3.29, 12.76], [-2.09, 3.811, 12.838], [-9.384, 3.806, 12.852], [-3.876, 0.008, 13.146], [-11.194, 0.007, 13.134], [-0.396, 5.069, 13.189], [-7.7, 5.06, 13.192], [-5.711, 0.71, 13.694], [-13.025, 0.724, 13.664], [-4.194, 3.328, 14.352], [-11.51, 3.333, 14.299], [-2.205, 2.491, 14.5], [-9.529, 2.486, 14.511], [-6.113, 2.515, 14.585], [-13.418, 2.522, 14.575], [-0.521, 1.283, 14.77], [-7.859, 1.277, 14.772], [-3.233, 0.784, 14.95], [-10.611, 0.814, 14.947], [-0.475, 3.747, 14.943], [-7.746, 3.745, 14.954], [-15.781, 8.674, 17.278], [-14.303, 6.133, 17.274], [-18.74, 8.652, 17.212], [-17.298, 6.09, 17.235], [-21.631, 8.725, 17.306], [-20.184, 6.161, 17.348], [-24.569, 8.689, 17.376], [-23.083, 6.162, 17.272], [-27.448, 8.672, 17.363], [-26.019, 6.156, 17.153], [-15.793, 5.298, 19.568], [-14.336, 7.848, 19.61], [-18.695, 5.277, 19.6], [-17.242, 7.82, 19.533], [-21.643, 5.298, 19.612], [-20.164, 7.862, 19.596], [-24.56, 5.325, 19.579], [-23.084, 7.839, 19.605], [-27.459, 5.317, 19.574], [-26.011, 7.821, 19.625], [-15.78, 6.993, 21.905], [-14.319, 4.451, 21.905], [-18.703, 6.993, 21.905], [-17.242, 4.451, 21.905], [-21.626, 6.993, 21.905], [-20.165, 4.451, 21.905], [-24.549, 6.993, 21.905], [-23.088, 4.451, 21.905], [-27.472, 6.993, 21.905], [-26.011, 4.451, 21.905], [-15.78, 8.688, 24.258], [-14.319, 6.146, 24.258], [-18.703, 8.688, 24.258], [-17.242, 6.146, 24.258], [-21.626, 8.688, 24.258], [-20.165, 6.146, 24.258], [-24.549, 8.688, 24.258], [-23.088, 6.146, 24.258], [-27.472, 8.688, 24.258], [-26.011, 6.146, 24.258]]}, "run_times": ["search of a film's placings with PET-MAD (112 atoms): 91 s on 16 vCPUs (AMD EPYC).", "r²SCAN+rVV10 relaxation of a slab, 5 runs (40 to 112 atoms): 68 to 282 s each on 16 vCPUs (AMD EPYC, Intel Xeon).", "r²SCAN+rVV10 levels of a slab (112 atoms): 79 s on 16 vCPUs (AMD EPYC)."]}